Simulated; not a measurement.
{"formula": "Ni3P2", "space_group": "C2/m", "property": "optical response and colour of a metal", "method": {"name": "r²SCAN", "program": "dft", "known_error": "In our tests on 21 metals, its reflectance near 633 nm missed the measured one by 4 percentage points in the median, but by 19 to 28 in copper, TiN and AuAl₂, and in an earlier test by 38 in VN."}, "notes": ["The spectrum is that of independent particles, without local fields or spin–orbit coupling. The free electrons' damping isn't calculated, but taken as 0.1 eV. The transitions between bands are smeared by 0.1 eV, and their lifetimes, which would smooth peaks and dips, are left out.", "A reflectance is a flat surface's at normal incidence, and the colour is that of its mirror reflection in daylight. They and ε are means over polarisations. The film is free-standing and has that mean ε, and the sunlight is AM1.5G. The sphere is far smaller than the wavelength, and a value for a range is a mean over photon energy.", "The lowest plasmon is taken as the first energy at which ε₁ rises through zero with an ε₂ under 2, or under 5 if that zero is sharp. The strongest peak of energy loss can lie far higher. Over 8 eV ε₁ often grazes zero, so the plasmon can be many eV wide, and another zero could have counted. Its energy hasn't been tested against measurement."], "values": {"unscreened_plasma_energy_of_free_electrons_eV": 4.62, "least_unscreened_plasma_energy_over_polarisations_eV": 3.86, "polarisation_of_plasmon_and_onset": "in the direction in which the crystal conducts best", "lowest_plasmon_eV": 8.37, "interband_onset_eV": null, "reflectance_percent": {"450 nm": 43, "550 nm": 47, "633 nm": 51, "650 nm": 52}, "permittivity_at_633_nm": {"ε1": -1.8, "ε2": 14}, "interband_ε2": {"0.5 eV": 44, "0.75 eV": 39, "1 eV": 34, "1.25 eV": 30, "1.5 eV": 21, "2 eV": 14, "3 eV": 9.5, "5 eV": 10}, "plasmonic_quality_−ε1/ε2_at_633_nm": 0.13, "colour_CIELAB": {"L*": 74, "a*": 1, "b*": 5, "C*": 5}, "sunlight_absorbed_by_an_opaque_piece_percent": 43, "daylight_through_a_10_nm_film_percent": 33, "width_of_hyperbolic_range_eV": 0.0, "absorption_of_a_small_sphere_in_water_um2_per_um3": {"400 to 700 nm": 20, "700 to 1350 nm": 5.9}, "mean_interband_ε2_from_800_to_2500_nm": 33}, "structure": {"cell": {"a": 7.399, "b": 3.484, "c": 4.537, "beta": 91.31}, "sites": [["Ni", "2a", 0, 0, 0], ["Ni", "4i", 0.2909, 0, 0.732], ["P", "4i", 0.4012, 0, 0.2724]], "relaxed_in": "r²SCAN", "starting_structure": "a calculated one from the Alexandria database"}, "ground_state": {"method": "r²SCAN", "program": "dft", "energy_above_hull_meV_per_atom": 73, "magnetic_order": "none"}, "notes_on_the_results": {"notes": ["The free electrons' plasma energy is 4.62 eV (5.0 along b, 4.8 at 17° from a and 3.9 at 16° from c). The plasmon is given for light polarised in the direction in which the crystal conducts best. That polarisation's ε₁ first rises through zero at 2.24 eV, but with an ε₂ of 11 that is too damped to count as a plasmon. The lowest zero that is sharp, or has little loss, is the plasmon at 8.37 eV.", "For light polarised in the direction in which the crystal conducts best, the ε₂ of the transitions between bands is already over 1 at 0.3 eV, the lowest energy that is looked at, so no onset is given. A clear window, in which it stays under 1 just above the plasmon, is looked for only where the plasmon lies under 5 eV.", "At 633 nm, by axis, ε is −3.1 + 12i along b, −2.7 + 15i along c and 0.30 + 15i along a. Depending on the polarisation, the reflectance runs from 49 to 52%, a contrast of 4 points by the unrounded values.", "The absorption of a small sphere of it in water has no strong, clear peak between 0.5 and 5 eV, but rises to 40 μm² per μm³ by 5 eV. The sphere's plasmon needs ε₁ near −3.5 and a small ε₂.", "From 5.29 eV to 7.06 eV, ε₁ is negative for one polarisation and positive for another, and that is the widest of several such stretches. But to count as hyperbolic it has to be larger in size than ε₂ in both, and no such range is 0.05 eV wide. Within that stretch it comes nearest at 6.20 eV, where ε is −2.1 + 9.0i at 23° from c and 1.4 + 8.7i at 22° from a."]}, "run_times": {"this_property": ["r²SCAN single point with independent-particle optics (5 atoms, 1,080 k-points, 540-point k-mesh for the optics, 68 bands, k·p interpolation between the k-points): 69 s on 4 vCPUs (AMD EPYC)."]}}